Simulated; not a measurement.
{"formula": "Cu3AsSe2S2", "space_group": "C2", "property": "Seebeck coefficient against doping and temperature", "of": {"carriers": "electrons"}, "method": {"name": "Boltzmann equation at a constant relaxation time, on HSE06's bands with spin–orbit coupling, as our own script fitted them to its levels and r²SCAN's", "program": "The DFT code and BoltzTraP2 26.3.1", "known_error": "In our tests on five undoped semimetals at 300 K, it had the wrong sign in two, and missed the measured coefficients by 8 to 79 μV/K, while it gave another, Fe₂VAl, a false gap of about 1 eV. In later tests with the DFT code on ScAs and WSi₂, whose bands overlap by over 1 eV, it had the right signs, and missed their small coefficients by up to 7 μV/K. Our only test on a doped crystal whose bands overlap by over 0.1 eV in r²SCAN was Cu₃SbSe₄, which is really a semiconductor, and there it missed measured coefficients by up to 370 μV/K."}, "notes": ["BoltzTraP2 interpolated the bands from 581 k-points that symmetry leaves distinct, and misses further points near the edges by about 3 meV.", "Each mass is that of one parabolic band with as many electrons and the same conductivity or Seebeck coefficient. Those are of the electrons alone, and count the undoped crystal's own among them.", "The values without an axis are for grains of all orientations side by side. In so low a symmetry the axes are the conductivity's principal ones, which are found anew at each doping and temperature.", "While one sign of carrier conducts, the coefficient depends on how the relaxation time changes with energy, and not on its length. The second set of values has scattering in proportion to the density of states, which in doped crystals missed measurements by more, nearly always falling short, and sometimes had the wrong sign.", "The highest power factor is sought among the dopings of 10¹⁷ to 10²¹ per cm³ that give the coefficient the carriers' own sign, and leave the Fermi level within 0.5 eV of the gap.", "Doping only moves the Fermi level in the static crystal's bands, which is crude at 10²¹ per cm³. Phonon drag and polarons are left out, and whether the crystal can be so doped or so heated isn't calculated.", "The remaining notes are on the crystal's structure and ground state.", "r²SCAN puts Cu's and Ag's filled d levels too high, so such a compound's gap is typically 0.6 to 1.1 eV too narrow, and can close."], "caution": "Some of these results are doubtful; see the notes after them.", "structure": {"cell": {"a": 12.012, "b": 5.402, "c": 5.421, "beta": 116.32}, "sites": [["Cu", "2a", 0, 0, 0], ["Cu", "4c", 0.2502, 0.4807, 0.2779], ["As", "2b", 0, 0.4658, 0.5], ["Se", "4c", 0.1302, 0.7299, 0.8806], ["S", "4c", 0.1252, 0.2283, 0.3742]], "relaxed_in": "r²SCAN", "starting_structure": "a calculated one from the Open Quantum Materials Database"}, "values": {"net_doping_per_cm3": [1e+18, 1e+19, 1e+20, 1e+21], "seebeck_coefficient_microvolt_per_K": {"300 K": [-402, -230, -85, -27], "600 K": [-36, -213, -152, -56], "900 K": [24, -30, -178, -83]}, "seebeck_coefficient_with_scattering_by_density_of_states_microvolt_per_K": {"300 K": [-334, -176, -40, 0], "600 K": [-114, -189, -85, 2], "900 K": [-80, -102, -111, -6]}, "seebeck_coefficient_by_axis_microvolt_per_K": {"best conducting": {"300 K": [-407, -230, -85, -31], "600 K": [-28, -236, -157, -62], "900 K": [-6, -60, -191, -90]}, "second": {"300 K": [-408, -234, -88, -31], "600 K": [-63, -229, -159, -62], "900 K": [6, -61, -190, -89]}, "third": {"300 K": [-387, -226, -79, 0], "600 K": [-14, -160, -134, -18], "900 K": [83, 48, -132, -43]}}, "conductivity_over_relaxation_time_1e18_per_ohm_m_s": {"300 K": [0.077, 0.73, 6.4, 34], "600 K": [0.57, 0.86, 5.8, 33], "900 K": [2.3, 2.4, 5.4, 32]}, "conductivity_over_relaxation_time_by_axis_1e18_per_ohm_m_s": {"best conducting": {"300 K": [0.087, 0.83, 7.2, 45], "600 K": [0.61, 0.95, 6.7, 43], "900 K": [2.5, 2.6, 6.3, 41]}, "second": {"300 K": [0.081, 0.78, 7.1, 45], "600 K": [0.6, 0.93, 6.6, 43], "900 K": [2.5, 2.6, 6.2, 41]}, "third": {"300 K": [0.062, 0.58, 4.9, 14], "600 K": [0.5, 0.69, 4.2, 14], "900 K": [2.0, 2.0, 3.6, 13]}}, "undoped_seebeck_coefficient_microvolt_per_K": {"300 K": -68, "600 K": -2, "900 K": 30}, "undoped_seebeck_coefficient_with_scattering_by_density_of_states_microvolt_per_K": {"300 K": 45, "600 K": -95, "900 K": -77}, "undoped_seebeck_coefficient_by_axis_microvolt_per_K": {"best conducting": {"300 K": 47, "600 K": 24, "900 K": 0}, "second": {"300 K": -107, "600 K": -29, "900 K": 14}, "third": {"300 K": -170, "600 K": -1, "900 K": 87}}, "undoped_conductivity_over_relaxation_time_1e18_per_ohm_m_s": {"300 K": 0.019, "600 K": 0.56, "900 K": 2.3}, "undoped_conductivity_over_relaxation_time_by_axis_1e18_per_ohm_m_s": {"best conducting": {"300 K": 0.021, "600 K": 0.61, "900 K": 2.5}, "second": {"300 K": 0.019, "600 K": 0.59, "900 K": 2.5}, "third": {"300 K": 0.017, "600 K": 0.5, "900 K": 2.0}}, "undoped_carriers_of_each_sign_per_cm3": {"300 K": 1.5e+17, "600 K": 4.9e+18, "900 K": 2.3e+19}, "fermi_level_above_the_conduction_band_bottom_eV": {"300 K": [-0.06, 0.0, 0.12, 0.38], "600 K": [-0.1, -0.05, 0.09, 0.37], "900 K": [-0.09, -0.07, 0.05, 0.35]}, "conductivity_mass_in_electron_masses": {"300 K": [0.38, 0.39, 0.44, 0.82], "600 K": [0.44, 0.44, 0.49, 0.84], "900 K": [0.53, 0.53, 0.56, 0.89]}, "seebeck_mass_in_electron_masses": {"300 K": [0.57, 0.58, 0.64, 0.89], "600 K": [0.63, 0.63, 0.68, 0.94], "900 K": [0.71, 0.71, 0.74, 0.97]}, "highest_power_factor_over_relaxation_time_1e10_W_per_m_K2_s": {"300 K": 4.8, "600 K": 14, "900 K": 24}, "doping_at_that_power_factor_per_cm3": {"300 K": 4e+19, "600 K": 2e+20, "900 K": 4e+20}, "seebeck_coefficient_at_that_power_factor_microvolt_per_K": {"300 K": -128, "600 K": -128, "900 K": -123}, "gap_of_these_bands_eV": 0.21}, "ground_state": {"method": "r²SCAN", "program": "dft", "energy_above_hull_meV_per_atom": 24, "magnetic_order": "none"}, "notes_on_the_results": {"notes": ["The bands are r²SCAN's, corrected by a fit to HSE06's own levels at 64 k-points. Near the edges the fit misses a point that is left out of it by about 26 meV, on average.", "The bands have a gap of 0.21 eV, against an overlap of 0.34 eV in r²SCAN with spin–orbit coupling. HSE06 was made self-consistent on a thin k-mesh, which can widen a narrow gap by about 0.05 eV.", "Within 0.3 eV of their bottom, the conduction bands have minima at the zone-boundary point k = (0.5, 0.5, −0.5) (2 valleys) and at Γ (one valley, 0.13 eV higher). Here k is in the reciprocal axes of the conventional cell. Near the valence band's top the fit misses one of HSE06's own levels by 54 meV. Valleys with a barrier of under 15 meV between them count as one.", "If the real crystal has a gap, even HSE06 may leave it too narrow or closed, since the structure was relaxed without one, which can move the bonds that set it.", "The undoped crystal's own electrons and holes change the coefficient by 10 μV/K or more up to 10¹⁸ per cm³ at 300 K, up to 10¹⁹ at 600 K and up to 10²⁰ at 900 K, and the second set's often at heavier doping and lower temperature too. Those values, of which some even have their sign reversed, hang on the gap, and on giving electrons and holes the same relaxation time.", "The undoped values hang on the gap, and the coefficient above all on the assumption that electrons and holes have the same relaxation time. At 300 and 900 K the two sets disagree even in its sign, so the bands alone don't settle it."]}, "run_times": {"this_property": ["r²SCAN+SOC single point with band energies, 11 runs (8 atoms, 320 k-points): from 50 s (bands at 26 k-points) to 2.7 min (bands at 71 k-points) on 16 vCPUs (Intel Xeon), summing to 15 min.", "Gaussian-process model of a hybrid's correction to the bands, 5 runs: 3 to 4 s each on 4 vCPUs (AMD EPYC), summing to 16 s.", "HSE06+SOC single point with band energies, 4 runs (8 atoms, 3×3×3 k-mesh, light settings): from 2.3 min to 5.2 min (both of those: bands at 12 k-points) on 16 vCPUs (Intel Xeon), summing to 13 min.", "BoltzTraP2, band interpolation and Boltzmann transport (8 atoms, 10 bands, 581 irreducible k-points): 28 s on 4 vCPUs (AMD EPYC).", "BoltzTraP2, band interpolation and search for valleys (8 atoms, 10 bands, 581 irreducible k-points): 27 s on 4 vCPUs (AMD EPYC).", "Together these used 7.5 vCPU-hours."]}}